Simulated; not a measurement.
{"formula": "Rb2BaOsO4", "space_group": "I-4", "property": "Bader charges", "method": {"name": "r²SCAN, with Bader's analysis of the density", "program": "our DFT code", "known_error": "In our tests on over 100 crystals, our DFT code's and VASP's mean charges of an element differed by 0.01 e in the median, and by about 0.3 e at most, in perchlorates, where our DFT code's match a calculation with all the electrons."}, "notes": ["A Bader charge is not an oxidation state: in a salt it's usually smaller, and in an alloy it also counts how the atoms share the space.", "Our own script averages the atoms' charges, and gives any maximum of the density on a bond between two like atoms of a non-metal or metalloid to those atoms.", "The values leave out spin–orbit coupling.", "The remaining notes are on the crystal's structure and ground state.", "With spin–orbit coupling a gap in r²SCAN is usually too narrow, so it needn't be nearer the real one than the gap without.", "The magnetic orders were compared without spin–orbit coupling, which is strong on Os, and can change which is lowest.", "r²SCAN can choose the wrong magnetic order, or give one to a crystal that really has none."], "caution": "The crystal's structure or ground state is in some doubt; see the notes after the results.", "values": {"mean_charges_e": {"Rb": 0.82, "Ba": 1.6, "Os": 1.58, "O": -1.2}, "mean_basin_volumes_Å3": {"Rb": 23.0, "Ba": 25.3, "Os": 19.8, "O": 15.3}}, "structure": {"cell": {"a": 6.459, "c": 7.285}, "sites": [["Rb", "2a", 0, 0, 0], ["Rb", "2c", 0, 0.5, 0.25], ["Ba", "2b", 0, 0, 0.5], ["Os", "2d", 0, 0.5, 0.75], ["O", "8g", 0.1947, 0.2825, 0.7407]], "relaxed_in": "r²SCAN", "starting_structure": "a calculated one from the Alexandria database"}, "ground_state": {"method": "r²SCAN", "program": "our DFT code", "energy_above_hull_meV_per_atom": 34, "magnetic_order": "ferromagnetic", "kind_of_order_is_decided_in_this_method": false}, "notes_on_the_results": {"notes": ["The remaining notes are on the crystal's structure and ground state.", "The magnetic order is undecided, since the lowest states are too close to rank with confidence.", "The gap depends on the order: in r²SCAN and on the same k-points, another state, with opposed spins and no net moment, has a gap that is 0.20 eV wider.", "Without a U, the gap in r²SCAN of a compound with moments on an open d shell can be several times too narrow."]}, "run_times": {"this_property": ["Our DFT code, r²SCAN single point with Bader charges (8 atoms, 256 k-points, spin-polarised): 56 s on 4 vCPUs (Intel Xeon)."]}}